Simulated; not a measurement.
{"formula": "Zr2Ta3Fe", "space_group": "R-3m", "property": "altermagnetism and spin splitting", "method": {"name": "r²SCAN", "program": "dft", "known_error": "Its classing of a given order agreed with a second analysis for all 137 antiferromagnets in our tests, so it is as sure as the calculated order and structure."}, "notes": ["In the calculated order, spins are opposed in all of the Fe–Fe pairs at 5.26 Å and in none at 5.59 Å. The real crystal's pattern can be another.", "The values leave out spin–orbit coupling.", "The remaining notes are on the crystal's structure and ground state.", "r²SCAN puts the magnetic metals Cr, Fe and Co too low in energy beside many of their compounds, so one that has been made can seem unstable, most of all where that element is among its competing phases.", "r²SCAN can give a metal moments that are too large, or that the real one lacks, and can choose the wrong order."], "structure": {"cell": {"a": 5.593, "c": 12.45}, "sites": [["Zr", "6c", 0, 0, 0.3754], ["Ta", "9d", 0.5, 0, 0.5], ["Fe", "3a", 0, 0, 0]], "relaxed_in": "r²SCAN", "starting_structure": "a guess, made by putting other elements into another crystal's structure, and relaxing or resizing it with learned potentials"}, "values": {"is_altermagnet": false, "largest_spin_moment_within_a_sphere_μB": 1.58}, "ground_state": {"method": "r²SCAN", "program": "dft", "energy_above_hull_meV_per_atom": 18, "magnetic_order": "antiferromagnetic"}, "notes_on_the_results": {"notes": ["It isn't an altermagnet, since a translation takes one spin's atoms to the other's, which makes the two spins' bands the same at every k-point. None of the orders that were searched is one."]}}